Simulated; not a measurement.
{"formula": "CrI2Cl", "space_group": "C2/m", "property": "Bader charges", "method": {"name": "r²SCAN+U+rVV10 (U = 1 eV on Cr), with Bader's analysis of the density", "program": "our DFT code", "known_error": "In our tests on over 100 crystals, our DFT code's and VASP's mean charges of an element differed by 0.01 e in the median, and by about 0.3 e at most, in perchlorates, where our DFT code's match a calculation with all the electrons."}, "notes": ["A Bader charge is not an oxidation state: in a salt it's usually smaller, and in an alloy it also counts how the atoms share the space.", "Our own script averages the atoms' charges, and gives any maximum of the density on a bond between two like atoms of a non-metal or metalloid to those atoms.", "The values leave out spin–orbit coupling.", "The remaining notes are on the crystal's structure and ground state.", "In our tests on five chlorides and bromides, the gap in r²SCAN with a U was up to 1.5 eV too narrow.", "r²SCAN+U+rVV10 can choose the wrong magnetic order, or give one to a crystal that really has none."], "caution": "The crystal's structure or ground state is in some doubt; see the notes after the results.", "values": {"mean_charges_e": {"Cr": 1.38, "I": -0.38, "Cl": -0.62}, "mean_basin_volumes_Å3": {"Cr": 10.7, "I": 41.9, "Cl": 29.4}}, "structure": {"cell": {"a": 6.819, "b": 11.196, "c": 6.928, "beta": 107.95}, "sites": [["Cr", "4g", 0, 0.157, 0], ["I", "8j", 0.2471, 0.3258, 0.2375], ["Cl", "4i", 0.1933, 0, 0.2036]], "relaxed_in": "r²SCAN+U+rVV10 (U = 1 eV on Cr)", "starting_structure": "a calculated one from the Open Quantum Materials Database"}, "ground_state": {"method": "r²SCAN+U+rVV10", "program": "our DFT code", "energy_above_hull_meV_per_atom": 21, "magnetic_order": "ferromagnetic", "kind_of_order_is_decided_in_this_method": false}, "notes_on_the_results": {"notes": ["The remaining notes are on the crystal's structure and ground state.", "The magnetic order is undecided, since the lowest states are too close to rank with confidence.", "The gap depends on the order: in r²SCAN+U+rVV10 and on the same k-points, another state, with opposed spins and no net moment, has a gap that is 0.23 eV wider."]}, "run_times": {"this_property": ["Our DFT code, r²SCAN+U+rVV10 single point with Bader charges (8 atoms, 192 k-points, spin-polarised): 60 s on 16 vCPUs (Intel Xeon)."]}}